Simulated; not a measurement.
{"formula": "SrYCu10", "space_group": "Pmmm", "property": "orbital make-up of the electronic states", "method": {"name": "r²SCAN, with Löwdin's projections of the states", "program": "our DFT code", "known_error": "In our tests on 61 crystals, our DFT code and VASP agreed within 0.05 eV on a centre and 1 point on a share nine times in ten, but another choice of orbitals often changes a share by 10 to 60% of itself, and typically moves a centre by 0.1 eV, or by 0.3 for an early metal's d and 0.7 for a metal's p."}, "notes": ["Our DFT code projects the states on free atoms' orbitals, made orthogonal by Löwdin's method, and our own script averages over energy, so counts and shares are approximate.", "A shell's centre is the mean energy of the middle 80% of its filled states, over all its element's atoms, and its marks are the means around their 10% and 90% points. Its count includes its share of the bonds, so a formally empty shell has one too.", "Energies are from the Fermi level, and states are counted down to −12 eV, or −17 for Y 4d. A shell may have gaps between its marks, so its centre is a mean and needn't be a level. Weight in a distant band can pull a mark far out, and the centre too.", "Densities of states are of both spins, and are converged to about 5%, except beside narrow peaks and in dips. Those at the Fermi level are averaged over about 0.1 eV, so beside a steep edge they take in its tail.", "The empty d shell of Sr is projected on for the shares, and not for the counts.", "The d shells of Sr and Y are wide enough to take in part of the neighbours' states, so their weight in the filled states and at the Fermi level can be too high."], "caution": "Some of these results are doubtful; see the notes after them.", "structure": {"cell": {"a": 4.002, "b": 5.115, "c": 8.846}, "sites": [["Sr", "1a", 0, 0, 0], ["Y", "1g", 0, 0.5, 0.5], ["Cu", "1d", 0.5, 0, 0.5], ["Cu", "1f", 0.5, 0.5, 0], ["Cu", "2q", 0, 0, 0.3394], ["Cu", "2r", 0, 0.5, 0.1745], ["Cu", "4v", 0.5, 0.2564, 0.2597]], "relaxed_in": "r²SCAN", "starting_structure": "a calculated one from the Alexandria database"}, "values": {"filled_shells": {"Y 4d": {"electrons_per_atom": 2.2, "centre_eV": -2.82, "lower_mark_eV": -5.6, "upper_mark_eV": -0.2}, "Cu 3d": {"electrons_per_atom": 9.8, "centre_eV": -3.15, "lower_mark_eV": -4.3, "upper_mark_eV": -2.1}}, "states_at_the_fermi_level_per_eV_per_atom": 0.46, "mean_states_per_eV_per_atom_in_ranges_from_the_fermi_level": {"−1.5 to 0 eV": 0.34, "−0.3 to 0 eV": 0.47, "0 to 0.3 eV": 0.42, "0 to 1.5 eV": 0.46}, "shares_at_the_fermi_level_percent": {"Cu 3d": 23, "Y 4d": 18, "Sr 4d": 11, "the rest": 48}, "states_at_the_fermi_level_per_eV_per_atom_of_its_element": {"Sr 4d": 0.57, "Y 4d": 1.0, "Cu 3d": 0.13}}, "ground_state": {"method": "r²SCAN", "program": "our DFT code", "energy_above_hull_meV_per_atom": 2, "magnetic_order": "none"}, "notes_on_the_results": {"notes": ["Within 1.5 eV of the Fermi level the density of states, per eV and atom and averaged over about 0.1 eV, is highest (0.53) at +0.60 eV. Within 1.5 eV of the Fermi level it is lowest (0.26) at −0.85 eV.", "The rest of the states lies in shells that aren't named, such as most elements' outer s, or in no orbital, as between the atoms. At the Fermi level it is so large that the named shells are a poor description. Most metals' empty p shells aren't projected on, so their neighbours' counts and shares take in part of that weight."]}, "run_times": {"this_property": ["Our DFT code, r²SCAN single point with density of states, 2 runs (12 atoms, 252 k-points, 1,664-point k-mesh for the density of states): 48 to 49 s each on 16 vCPUs (AMD EPYC).", "Of these, the runs added for the analysis of the shells (methods run: r²SCAN) used 13 vCPU-minutes.", "Of these, the runs added for the analysis of the Fermi level (methods run: r²SCAN) used 13 vCPU-minutes.", "A calculation may also rest on runs that weren't added for it."]}}